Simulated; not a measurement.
{"formula": "Fe3Co", "space_group": "Cmcm", "property": "surface energy and work function", "of": {"face": "(1 1 0)", "termination": "FeCo, with 2 Fe at 1.17 Å beneath it as cut"}, "method": {"name": "r²SCAN on a slab", "program": "dft", "known_error": "In our r²SCAN tests on four faces of Fe and Ni, work functions were 0.25 to 1.0 eV too low, and Fe's mean surface energy matched measurement; other magnets' are untested."}, "notes": ["The slab was started in the crystal's magnetic order, and no other was tried at the face.", "The surface stress is rough: in our test on one face of a metal, it went from 0.8 to 1.9 N/m with the mesh and the thickness.", "The moments are sizes, for each element's outermost atoms, however deep those lie. Each is within a sphere whose radius is about 0.4 of its atom's shortest bond, so a change in that bond at the face changes the value by that alone.", "The cut breaks 40.5 Fe–Co (2.45 to 2.85 Å), 30.4 Fe–Fe (2.47 to 2.83 Å) and 10.1 Co–Co (2.85 Å) bonds per nm², for the two new faces together.", "The slab is bare and stoichiometric. A learned potential (PET-OMat) chose its cut and starting positions, from which r²SCAN relaxed it. A reconstruction may have been missed, and no other thickness was tried.", "The remaining notes are on the crystal's structure and ground state.", "r²SCAN puts the magnetic metals Cr, Fe and Co too low in energy beside many of their compounds, so one that has been made can seem unstable, most of all where that element is among its competing phases.", "r²SCAN can give a metal moments that are too large, or that the real one lacks, and can choose the wrong order."], "structure": {"cell": {"a": 5.696, "b": 8.019, "c": 4.012}, "sites": [["Fe", "4c", 0, 0.1221, 0.25], ["Fe", "8g", 0.2477, 0.3746, 0.25], ["Co", "4c", 0, 0.6261, 0.25]], "relaxed_in": "r²SCAN", "starting_structure": "a calculated one from the Alexandria database", "slab": {"atoms": 24, "thickness_A": 13.9, "surface_cell": {"a": 4.01, "b": 4.92, "gamma": 90.0}}}, "values": {"surface_energy_J_per_m2": 2.86, "work_function_eV": 4.24, "tensile_surface_stress_averaged_over_directions_N_per_m": 2.0, "outer_atoms_move_out_from_slab_middle_A": {"Co": -0.14, "Fe": -0.03}, "moment_within_spheres_of_topmost_atoms_μB": {"Fe": 3.05, "Co": 1.99}, "their_moment_within_spheres_in_the_crystal_μB": {"Fe": 2.87, "Co": 1.92}}, "ground_state": {"method": "r²SCAN", "program": "dft", "energy_above_hull_meV_per_atom": 6, "magnetic_order": "ferromagnetic"}, "notes_on_the_results": {"notes": ["Another cut of this face gives 2.79 J/m²."]}, "run_times": {"this_property": ["The learned potential PET-OMat, first guess at the structure, which DFT may not use (8 atoms): 10 s on 4 vCPUs (Intel Xeon).", "The learned potential PET-OMat, screening and relaxations of candidate slabs, 3 runs (at most 96 atoms): from 19 s (1 face) to 95 s (12 faces) on 16 vCPUs, summing to 2.7 min.", "r²SCAN relaxation in a fixed cell, 4 runs (24 atoms, spin-polarised, cell with vacuum): from 41 s (64 k-points, 4 steps) to 80 s (72 k-points, 5 steps) on 16 vCPUs, summing to 3.9 min.", "r²SCAN single point, 7 runs (spin-polarised): from 24 s (8 atoms, 2,057 k-points) to 85 s (24 atoms, 154 k-points, cell with vacuum) on 16 vCPUs (AMD EPYC), summing to 6.2 min.", "Together these used 3.4 vCPU-hours.", "These runs were for 4 cuts of its faces together."]}}